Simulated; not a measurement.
{"formula": "K2Pb2Te2S", "space_group": "C2/m", "property": "effective masses", "method": {"name": "r²SCAN+rVV10 without spin–orbit coupling or phonons, as the bare bands' conductivity masses, averaged over each edge's carriers at 300 K", "program": "The DFT code and BoltzTraP2 26.3.1", "known_error": "Without spin–orbit coupling, masses in compounds of Tl, Pb, Bi, Po or At can be far off, and in our tests on two lead chalcogenides were about four times the measured ones or more."}, "notes": ["A carrier's mass is the harmonic mean over directions.", "The distance to the next band is the least at one k-point, among the states within 0.1 eV of the edge.", "Spin–orbit coupling on its heavy atoms can change the masses markedly.", "Coordinates of k are in the reciprocal axes of the conventional cell.", "The remaining notes are on the crystal's structure and ground state.", "Without spin–orbit coupling, the gap in r²SCAN+rVV10 of a compound of Pb, Bi or Po can be far wider than the real one, as it is in PbTe and Bi₂Te₃.", "With spin–orbit coupling a gap in r²SCAN+rVV10 is usually too narrow, so it needn't be nearer the real one than the gap without."], "structure": {"cell": {"a": 16.019, "b": 4.705, "c": 7.638, "beta": 116.41}, "sites": [["K", "4i", 0.4748, 0, 0.2445], ["Pb", "4i", 0.1906, 0, 0.2538], ["Te", "4i", 0.158, 0, 0.6189], ["S", "2a", 0, 0, 0]], "relaxed_in": "r²SCAN+rVV10", "starting_structure": "a calculated one from the Alexandria database"}, "values": {"electron_mass_mₑ": 0.44, "electron_masses_by_direction_mₑ": {"at 13° from c": 0.18, "at 13° from the normal to the bc plane": 1.0, "along b": 2.8}, "electron_density_of_states_mass_mₑ": 0.77, "effective_density_of_conduction_states_at_300_K_per_cm3": 1.7e+19, "conduction_bottom_at": "zone-boundary point k = (0, 0, 0.5)", "distance_to_the_next_conduction_band_eV": 0.37, "hole_mass_mₑ": 0.46, "hole_masses_by_direction_mₑ": {"at 14° from the normal to the bc plane": 0.2, "along b": 0.87, "at 14° from c": 2.6}, "hole_density_of_states_mass_mₑ": 1.2, "effective_density_of_valence_states_at_300_K_per_cm3": 3.3e+19, "valence_top_at": "near k = (1, 0.11, 0)", "distance_to_the_next_valence_band_eV": 0.98}, "ground_state": {"method": "r²SCAN+rVV10", "program": "dft", "energy_above_hull_meV_per_atom": 89, "magnetic_order": "none"}, "run_times": {"this_property": ["r²SCAN+rVV10 single point with band energies, 2 runs (7 atoms, 45 k-points): 12 s (bands at 1 k-point) and 20 s (bands at 60 k-points) on 4 vCPUs (Intel Xeon).", "r²SCAN+rVV10 single point with band energies, 5 runs (7 atoms, 45 k-points): from 9 s (bands at 290 k-points) to 24 s (bands at 261 k-points) on 16 vCPUs, summing to 69 s.", "BoltzTraP2, band interpolation and Boltzmann transport (7 atoms, 3 bands, 748 irreducible k-points): 30 s on 4 vCPUs (AMD EPYC).", "Together these used 23 vCPU-minutes."]}}